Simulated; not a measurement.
{"formula": "Sr2BiIn3O8", "space_group": "R3m", "property": "electric field gradients and quadrupole couplings", "method": {"name": "r²SCAN", "program": "dft", "known_error": "In our tests on 74 crystals, 83 quadrupole couplings of various elements lay typically 10% from the measured ones, and within 25% four times in five, though small ones can be far off."}, "notes": ["The gradients are for atoms at rest. Vzz is the tensor's principal value of largest size. A coupling is the size of eQVzz/h, for the isotope's tabulated quadrupole moment Q (Stone, IAEA, INDC(NDS)-0833, 2021, and for Bi arXiv:2503.19488). A site's number counts its element's sites in the structure's order. The gradients are calculated with harder PAW data than usual, which can change the gradients at elements other than Bi by about a tenth.", "Spin–orbit coupling is left out, which can move the gradients at and beside Bi and In. In our tests it moved some heavy elements' by next to nothing, and Bi's in Bi₂Se₃ by over half.", "The remaining notes are on the crystal's structure and ground state.", "With spin–orbit coupling a gap in r²SCAN is usually too narrow, so it needn't be nearer the real one than the gap without."], "caution": "Some of these results are doubtful; see the notes after them.", "structure": {"cell": {"a": 6.616, "c": 17.718}, "sites": [["Sr", "3a", 0, 0, 0], ["Sr", "3a", 0, 0, 0.3737], ["Bi", "3a", 0, 0, 0.6177], ["In", "9b", 0.1705, 0.8295, 0.8306], ["O", "3a", 0, 0, 0.232], ["O", "3a", 0, 0, 0.7783], ["O", "9b", 0.1505, 0.8495, 0.0975], ["O", "9b", 0.1705, 0.8295, 0.569]], "relaxed_in": "r²SCAN", "starting_structure": "a calculated one from the Alexandria database"}, "values": {"sites": {"Sr1": {"Vzz_1e21_V_per_m2": -10.6, "asymmetry": 0.0, "isotope": "87Sr", "quadrupole_coupling_size_MHz": 78.0, "highest_NQR_line_MHz": 13.0}, "Sr2": {"Vzz_1e21_V_per_m2": -3.99, "asymmetry": 0.0, "isotope": "87Sr", "quadrupole_coupling_size_MHz": 29.4, "highest_NQR_line_MHz": 4.9}, "Bi": {"Vzz_1e21_V_per_m2": -9.57, "asymmetry": 0.0, "Vzz_axis": "along c", "isotope": "209Bi", "quadrupole_coupling_size_MHz": 97.6, "highest_NQR_line_MHz": 16.3}, "In": {"Vzz_1e21_V_per_m2": -6.71, "asymmetry": 0.72, "isotope": "115In", "quadrupole_coupling_size_MHz": 125, "highest_NQR_line_MHz": 20.0}, "O1": {"Vzz_1e21_V_per_m2": -3.58, "asymmetry": 0.0, "isotope": "17O", "quadrupole_coupling_size_MHz": 2.22, "highest_NQR_line_MHz": 0.665}, "O2": {"Vzz_1e21_V_per_m2": -2.96, "asymmetry": 0.0, "isotope": "17O", "quadrupole_coupling_size_MHz": 1.83, "highest_NQR_line_MHz": 0.55}, "O3": {"Vzz_1e21_V_per_m2": -6.12, "asymmetry": 0.66, "isotope": "17O", "quadrupole_coupling_size_MHz": 3.79, "highest_NQR_line_MHz": 1.06}, "O4": {"Vzz_1e21_V_per_m2": 6.03, "asymmetry": 0.99, "isotope": "17O", "quadrupole_coupling_size_MHz": 3.73, "highest_NQR_line_MHz": 0.989}}}, "ground_state": {"method": "r²SCAN", "program": "dft", "energy_above_hull_meV_per_atom": 97, "magnetic_order": "none"}, "notes_on_the_results": {"notes": ["By Löwdin's projections, Bi's p orbital along the axis of Vzz holds 0.65 electrons, and the two across it 0.53 each on average. These counts move charge from anions to cations, so they compare only between sites with like neighbours, and to about 0.03 electron. In our tests an imbalance of under 0.2 electron followed the gradient poorly.", "Where the asymmetry is near 1, Vzz's sign and axis say little.", "The remaining notes are on the crystal's structure and ground state.", "Without spin–orbit coupling, a wide gap in r²SCAN of an oxide of Bi is typically within about 10% of the measured edge of absorption."]}, "run_times": {"this_property": ["r²SCAN single point with electric field gradients (14 atoms, 6×6×6 k-mesh, 800 eV cutoff): 48 s on 4 vCPUs (AMD EPYC).", "r²SCAN single point (14 atoms, 6×6×6 k-mesh): 24 s on 4 vCPUs (AMD EPYC).", "Together these used 4.8 vCPU-minutes."]}}